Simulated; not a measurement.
{"formula": "Sc6C2AsS3", "space_group": "C2/m", "property": "optical response and colour of a metal", "method": {"name": "r²SCAN", "program": "dft", "known_error": "In our tests on 21 metals, its reflectance near 633 nm missed the measured one by 4 percentage points in the median, but by 19 to 28 in copper, TiN and AuAl₂, and in an earlier test by 38 in VN."}, "notes": ["The spectrum is that of independent particles, without local fields or spin–orbit coupling. The free electrons' damping isn't calculated, but taken as 0.1 eV. The transitions between bands are smeared by 0.1 eV, and their lifetimes, which would smooth peaks and dips, are left out.", "A reflectance is a flat surface's at normal incidence, and the colour is that of its mirror reflection in daylight. They and ε are means over polarisations. The film is free-standing and has that mean ε, and the sunlight is AM1.5G. The sphere is far smaller than the wavelength, and a value for a range is a mean over photon energy.", "The lowest plasmon is taken as the first energy at which ε₁ rises through zero with an ε₂ under 2, or under 5 if that zero is sharp. The strongest peak of energy loss can lie far higher."], "structure": {"cell": {"a": 15.78, "b": 3.558, "c": 7.314, "beta": 103.96}, "sites": [["Sc", "4i", 0.1722, 0, 0.1239], ["Sc", "4i", 0.1784, 0, 0.5631], ["Sc", "4i", 0.4806, 0, 0.7353], ["C", "4i", 0.3297, 0, 0.6604], ["As", "2a", 0, 0, 0], ["S", "2c", 0, 0, 0.5], ["S", "4i", 0.3367, 0, 0.1677]], "relaxed_in": "r²SCAN", "starting_structure": "a calculated one from the Alexandria database"}, "values": {"unscreened_plasma_energy_of_free_electrons_eV": 3.17, "least_unscreened_plasma_energy_over_polarisations_eV": 2.78, "polarisation_of_plasmon_and_onset": "in the direction in which the crystal conducts best", "lowest_plasmon_eV": 1.0, "interband_onset_eV": null, "width_of_clear_window_above_plasmon_eV": 0.09, "reflectance_percent": {"450 nm": 33, "550 nm": 38, "633 nm": 37, "650 nm": 36}, "permittivity_at_633_nm": {"ε1": 13, "ε2": 7.2}, "interband_ε2": {"0.5 eV": 3.0, "0.75 eV": 0.66, "1 eV": 0.73, "1.25 eV": 1.0, "1.5 eV": 1.2, "2 eV": 7.9, "3 eV": 8.8, "5 eV": 8.1}, "colour_CIELAB": {"L*": 68, "a*": -2, "b*": 5, "C*": 5}, "sunlight_absorbed_by_an_opaque_piece_percent": 65, "daylight_through_a_10_nm_film_percent": 38, "width_of_hyperbolic_range_eV": 0.0, "absorption_of_a_small_sphere_in_water_um2_per_um3": {"400 to 700 nm": 10, "700 to 1350 nm": 3.9}, "mean_interband_ε2_from_800_to_2500_nm": 1.0}, "ground_state": {"method": "r²SCAN", "program": "dft", "energy_above_hull_meV_per_atom": 40, "magnetic_order": "none"}, "notes_on_the_results": {"notes": ["The free electrons' plasma energy is 3.17 eV (3.5 along b, 3.2 at 40° from c and 2.8 at 27° from a). The plasmon is given for light polarised in the direction in which the crystal conducts best. With the transitions between bands, the lowest plasmon lies at 1.00 eV, where that polarisation's ε₁ rises through zero and ε₂, with the free electrons' part, is 1.9.", "Up to 8 eV, the mean ε₂ of the transitions between bands has a local peak of 10 at 2.3 eV. For light polarised in the direction in which the crystal conducts best, the ε₂ of the transitions between bands is already over 1 at 0.3 eV, the lowest energy that is looked at, so no onset is given. But it falls under 1 higher up. Counting only energies below 5 eV, it stays there longest from 0.42 eV, and that stretch ends at 1.09 eV. It stays under 1 from the plasmon up to 1.09 eV, which is a clear window of 0.09 eV, less than the transitions are smeared by.", "Between 0.5 and 5 eV, a small sphere of it in water absorbs with its most prominent peak at 0.87 eV, where its cross-section for each volume is 37 μm² per μm³ and ε is −3.0 + 1.7i for the polarisation that absorbs most. The sphere's plasmon needs ε₁ near −3.5 and a small ε₂.", "From 6.05 eV to 7.09 eV, ε₁ is negative for one polarisation and positive for another, and that is the widest of several such stretches. But to count as hyperbolic it has to be larger in size than ε₂ in both, and no such range is 0.05 eV wide. Within that stretch it comes nearest at 6.51 eV, where ε is −0.69 + 7.2i at 50° from c and 0.75 + 7.6i at 36° from a."]}, "run_times": {"this_property": ["r²SCAN single point with independent-particle optics (12 atoms, 288 k-points, 145 bands, k·p interpolation between the k-points): 45 s on 16 vCPUs (AMD EPYC)."]}}